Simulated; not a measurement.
{"formula": "Ba6Mg23In", "space_group": "Fm-3m", "property": "magnetic ground state among collinear orders", "method": {"name": "r²SCAN", "program": "dft", "known_error": "On metals with no moment on V to Ni or in an f shell in our tests, it told rightly whether a magnet has a net moment or is an antiferromagnet in 4 of 7, gave moments to 7 of 18 that have no magnetic order, and made weak magnets' moments several times too large. Its competing phases and elements may have used any of our builds. Put on one zero, their energies agreed within 0.13 meV per atom in nine of ten, but about one magnetic run in fifty ended in another state."}, "notes": ["The moments are spins alone, and a site's is that within a sphere whose radius is about 0.4 of its atom's shortest bond.", "The polarisation is averaged over about 0.1 eV.", "r²SCAN can give a metal moments that are too large, or that the real one lacks, and can choose the wrong order."], "caution": "Some of these results are doubtful; see the notes after them.", "values": {"magnetic_order": "ferromagnetic", "kind_of_order_is_decided_in_this_method": true, "net_moment_μB_per_formula_unit": 1.59, "magnetisation_T": 0.02, "site_moments_μB": {"Ba": 0.05, "In": 0.58}, "spin_polarisation_at_fermi_level_percent": 11, "list_of_orders": [{"order": "spins opposed in 1/4 of the In–In pairs at 10.87 Å", "energy_meV_per_magnetic_atom": -3.2}, {"order": "parallel spins", "energy_meV_per_magnetic_atom": 0}, {"order": "spins opposed in 2/3 of the In–In pairs at 10.87 Å", "energy_meV_per_magnetic_atom": 18.0}, {"order": "spins opposed in half of the In–In pairs at 10.87 Å", "energy_meV_per_magnetic_atom": 19.7}]}, "structure": {"cell": {"a": 15.378}, "sites": [["Ba", "24e", 0.2778, 0, 0], ["Mg", "4a", 0, 0, 0], ["Mg", "24d", 0, 0.25, 0.25], ["Mg", "32f", 0.1251, 0.1251, 0.1251], ["Mg", "32f", 0.3226, 0.3226, 0.3226], ["In", "4b", 0.5, 0.5, 0.5]], "relaxed_in": "r²SCAN", "starting_structure": "a calculated one from the Alexandria database"}, "ground_state": {"method": "r²SCAN", "program": "dft", "energy_above_hull_meV_per_atom": 46}, "notes_on_the_results": {"notes": ["By their coarse meshes of k-points, the list's energies can be several meV off.", "This is the lowest state found from five collinear starts. The list's distances and energies, per In, are from rougher runs with fewer k-points, on the structure relaxed from parallel spins. With the two compared states relaxed and with the full k-points, the best other state lies 5.8 meV per In higher. The best other state turns over less often than the simplest orders do, as with two layers up and two down, or unevenly, as with one spin in four. Against parallel spins, the lowest of the simplest lies at +19.7 meV per In in the rougher runs. The list leaves out the state without moments, which lies at +119."]}}